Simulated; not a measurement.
{"material": "Pt(001) on VN(001) (rock salt structure)", "family": "metal films on conducting carbides and nitrides", "design": {"metal": "Pt(001)", "substrate": "VN(001)"}, "interface": "Pt(001) on VN(001) (rock salt structure)", "metal_structure": "fcc", "model": "A clean film on a clean face, at 0 K. It is strained to a common cell with at least six of its atoms to a layer, and never to a smaller one or a multiple of that, even where the two lattices match, so it usually meets the face at many different sites. The work of adhesion is the work to part them, or twice the metal's surface energy if that is less. The contact angle follows from it by the Young–Dupré equation.", "method": "r²SCAN+rVV10 with PAW at 450 eV, in the DFT code. The learned potential PET-MAD searched for the face's reconstruction and the film's placing, and DFT relaxed the lowest that it found, with the ceramic's lower half held and the film's outer layers rigid. There is no dipole correction. Each material's crystal and surface energy, and an insulator's band edges, were calculated once beforehand, and aren't among this design's timed runs.", "check_against_measurements": {"summary": "The work of adhesion was compared with published wetting, mostly read at second hand (Samsonov 1980, Xiao 1996, Nicholas 1998, Frage 2002, and others). Nearly all is of liquid drops, whose works were divided by 0.78, the median ratio of the liquids' measured tensions to the calculated surface energies. Only six pairs on these crystals were scored, too few for a verdict. Changes between Ag, Cu, Co and Ni on TiN were 0.89 J/m² off, against 1.68 for predicting none. The one change of substrate was 2.7 J/m² off, against a single doubtful angle for Co on ZrN, so the least change is supported only for a change of metal. On TiN and TiC, Ag, Cu, Co and Sn came out 0.5 to 1.2 J/m² too high. Pairs that reacted in the laboratory or were disputed were left out, though some are allowed here, such as Co on TiC. The angle was not scored, and the height is unchecked. Those six are all on the rock salt structure. Two that were found later, Cu on Mo₂C and Ag on Ti₂SnC, were missed by 0.1 and 0.2 J/m². The second was calculated to wet fully, so its value is just twice silver's surface energy. The other structures are unchecked, as are films of Sb, Bi and compounds.", "properties": {"work of adhesion": {"bar": "missed, with an error in a change of 1.30 J/m² where at most 0.45 was allowed, on 4 independent changes where 8 were needed", "least_change_taken_as_resolved": "1.5 J/m²"}}}, "work_of_adhesion_J_per_m2": 2.59, "work_to_part_J_per_m2": 2.59, "work_to_part_before_sides_relax_J_per_m2": 4.33, "work_to_part_by_PET_MAD_J_per_m2": 1.83, "given_back_as_sides_relax_J_per_m2": {"film": 0.13, "ceramic": 1.61}, "contact_angle_degrees": 88, "metal_surface_energy_J_per_m2": 2.5, "ceramic_surface_energy_mean_of_both_faces_J_per_m2": 1.33, "first_layer_above_highest_ceramic_atom_angstrom": 1.88, "first_layer_to_nearest_ceramic_atom": {"Pt–V": {"least_angstrom": 2.34, "mean_angstrom": 2.57, "film_atoms": 10, "film_atoms_near_the_least": 8, "near_means_within_angstrom": 0.35}, "Pt–N": {"least_angstrom": 2.15, "mean_angstrom": 2.74, "film_atoms": 10, "film_atoms_near_the_least": 2, "near_means_within_angstrom": 0.35}}, "in_the_top_angstrom_of_a_cell_of_the_bare_face": "1 N and 1 V", "area_angstrom2": 75.4, "film_principal_strains": [-0.011, -0.011], "angle_as_laid_between_film_shortest_in_plane_bond_and_face_shortest_repeat_degrees": 18.4, "k_mesh": [3, 3, 1], "structure_relaxed_by_PET_MAD": {"cell_angstrom": [[8.682, 0.0, 0.0], [0.0, 8.682, 0.0], [0.0, 0.0, 25.653]], "elements": ["V", "V", "V", "V", "V", "V", "V", "V", "V", "N", "N", "N", "N", "N", "N", "N", "N", "N", "V", "V", "V", "V", "V", "V", "V", "V", "V", "N", "N", "N", "N", "N", "N", "N", "N", "N", "V", "V", "V", "V", "V", "V", "V", "V", "V", "N", "N", "N", "N", "N", "N", "N", "N", "N", "V", "V", "V", "V", "V", "V", "V", "V", "V", "N", "N", "N", "N", "N", "N", "N", "N", "N", "Pt", "Pt", "Pt", "Pt", "Pt", "Pt", "Pt", "Pt", "Pt", "Pt", "Pt", "Pt", "Pt", "Pt", "Pt", "Pt", "Pt", "Pt", "Pt", "Pt", "Pt", "Pt", "Pt", "Pt", "Pt", "Pt", "Pt", "Pt", "Pt", "Pt", "Pt", "Pt", "Pt", "Pt", "Pt", "Pt", "Pt", "Pt", "Pt", "Pt"], "positions_angstrom": [[1.461, 1.445, 5.735], [1.461, 4.339, 5.735], [1.461, 7.233, 5.735], [4.355, 1.445, 5.735], [4.355, 4.339, 5.735], [4.355, 7.233, 5.735], [7.249, 1.445, 5.735], [7.249, 4.339, 5.735], [7.249, 7.233, 5.735], [0.011, 2.893, 5.5], [0.011, 5.787, 5.5], [0.011, 8.681, 5.5], [2.905, 2.893, 5.5], [2.905, 5.787, 5.5], [2.905, 8.681, 5.5], [5.799, 2.893, 5.5], [5.799, 5.787, 5.5], [5.799, 8.681, 5.5], [0.0, 0.0, 7.63], [0.0, 2.894, 7.63], [0.0, 5.788, 7.63], [2.894, 0.0, 7.63], [2.894, 2.894, 7.63], [2.894, 5.788, 7.63], [5.788, 0.0, 7.63], [5.788, 2.894, 7.63], [5.788, 5.788, 7.63], [1.447, 1.447, 7.63], [1.447, 4.341, 7.63], [1.447, 7.235, 7.63], [4.341, 1.447, 7.63], [4.341, 4.341, 7.63], [4.341, 7.235, 7.63], [7.235, 1.447, 7.63], [7.235, 4.341, 7.63], [7.235, 7.235, 7.63], [1.496, 1.312, 9.673], [1.648, 4.359, 9.672], [1.468, 7.423, 9.658], [4.383, 1.465, 10.043], [4.244, 4.329, 9.897], [4.52, 7.26, 9.664], [7.22, 1.591, 9.674], [7.282, 4.178, 9.65], [7.092, 7.22, 9.676], [0.094, 2.888, 9.723], [0.027, 5.791, 9.665], [-0.06, 0.013, 9.697], [2.917, 2.826, 9.764], [2.937, 5.869, 9.706], [3.002, 0.001, 9.772], [5.737, 2.921, 9.794], [5.794, 5.701, 9.728], [5.817, 0.077, 9.779], [0.109, 0.015, 11.748], [-0.016, 2.901, 11.852], [0.016, 5.772, 11.682], [2.915, -0.237, 11.914], [2.666, 2.887, 11.828], [2.903, 5.764, 11.745], [6.047, -0.05, 11.916], [5.922, 3.097, 11.906], [5.813, 5.873, 11.788], [1.448, 1.418, 11.695], [1.448, 4.372, 11.638], [1.452, 7.216, 11.626], [4.331, 1.445, 11.838], [4.369, 4.355, 11.889], [4.406, 7.233, 11.675], [7.273, 1.469, 11.663], [7.303, 4.378, 11.641], [7.304, 7.214, 11.642], [11.481, 6.694, 14.153], [8.873, 5.832, 14.187], [6.288, 4.973, 14.177], [12.329, 4.092, 13.983], [10.642, 9.272, 14.139], [8.035, 8.444, 14.157], [5.447, 7.527, 14.159], [9.743, 3.22, 14.149], [7.206, 11.085, 14.129], [13.32, 10.143, 13.866], [13.22, 5.811, 16.184], [10.661, 4.933, 16.169], [8.013, 4.078, 16.206], [5.385, 3.202, 16.133], [12.379, 8.462, 16.161], [9.773, 7.57, 16.199], [7.135, 6.711, 16.207], [11.531, 11.04, 16.121], [8.901, 10.171, 16.195], [6.252, 9.338, 16.147], [11.493, 6.696, 18.19], [8.888, 5.828, 18.19], [6.284, 4.96, 18.19], [12.361, 4.092, 18.19], [10.625, 9.301, 18.19], [8.02, 8.433, 18.19], [5.415, 7.565, 18.19], [9.756, 3.224, 18.19], [7.152, 11.037, 18.19], [13.229, 10.169, 18.19], [13.229, 5.828, 20.152], [10.625, 4.96, 20.152], [8.02, 4.092, 20.152], [5.416, 3.224, 20.152], [12.361, 8.433, 20.152], [9.756, 7.565, 20.152], [7.152, 6.696, 20.152], [11.493, 11.037, 20.152], [8.888, 10.169, 20.152], [6.284, 9.301, 20.152]]}, "structure_relaxed_by_DFT": {"cell_angstrom": [[8.682, 0.0, 0.0], [0.0, 8.682, 0.0], [0.0, 0.0, 25.653]], "elements": ["V", "V", "V", "V", "V", "V", "V", "V", "V", "N", "N", "N", "N", "N", "N", "N", "N", "N", "V", "V", "V", "V", "V", "V", "V", "V", "V", "N", "N", "N", "N", "N", "N", "N", "N", "N", "V", "V", "V", "V", "V", "V", "V", "V", "V", "N", "N", "N", "N", "N", "N", "N", "N", "N", "V", "V", "V", "V", "V", "V", "V", "V", "V", "N", "N", "N", "N", "N", "N", "N", "N", "N", "Pt", "Pt", "Pt", "Pt", "Pt", "Pt", "Pt", "Pt", "Pt", "Pt", "Pt", "Pt", "Pt", "Pt", "Pt", "Pt", "Pt", "Pt", "Pt", "Pt", "Pt", "Pt", "Pt", "Pt", "Pt", "Pt", "Pt", "Pt", "Pt", "Pt", "Pt", "Pt", "Pt", "Pt", "Pt", "Pt", "Pt", "Pt", "Pt", "Pt"], "positions_angstrom": [[1.461, 1.445, 5.735], [1.461, 4.339, 5.735], [1.461, 7.233, 5.735], [4.355, 1.445, 5.735], [4.355, 4.339, 5.735], [4.355, 7.233, 5.735], [7.249, 1.445, 5.735], [7.249, 4.339, 5.735], [7.249, 7.233, 5.735], [0.011, 2.893, 5.5], [0.011, 5.787, 5.5], [0.011, 8.681, 5.5], [2.905, 2.893, 5.5], [2.905, 5.787, 5.5], [2.905, 8.681, 5.5], [5.799, 2.893, 5.5], [5.799, 5.787, 5.5], [5.799, 8.681, 5.5], [0.0, 0.0, 7.63], [0.0, 2.894, 7.63], [0.0, 5.788, 7.63], [2.894, 0.0, 7.63], [2.894, 2.894, 7.63], [2.894, 5.788, 7.63], [5.788, 0.0, 7.63], [5.788, 2.894, 7.63], [5.788, 5.788, 7.63], [1.447, 1.447, 7.63], [1.447, 4.341, 7.63], [1.447, 7.235, 7.63], [4.341, 1.447, 7.63], [4.341, 4.341, 7.63], [4.341, 7.235, 7.63], [7.235, 1.447, 7.63], [7.235, 4.341, 7.63], [7.235, 7.235, 7.63], [1.466, 1.439, 9.74], [1.491, 4.342, 9.745], [1.46, 7.293, 9.706], [4.347, 1.42, 10.001], [4.418, 4.389, 9.914], [4.308, 7.235, 9.749], [7.22, 1.488, 9.701], [7.286, 4.237, 9.716], [7.132, 7.204, 9.69], [0.037, 2.876, 9.736], [0.008, 5.789, 9.7], [-0.023, -0.013, 9.673], [2.952, 2.886, 9.737], [2.913, 5.762, 9.707], [2.908, 0.022, 9.718], [5.744, 2.882, 9.746], [5.796, 5.757, 9.722], [5.78, 0.017, 9.76], [0.073, 0.036, 11.685], [-0.043, 2.865, 12.118], [0.048, 5.784, 11.881], [2.93, -0.186, 12.32], [2.661, 2.855, 11.715], [2.962, 5.765, 11.744], [5.978, -0.049, 12.16], [5.853, 3.084, 11.788], [5.768, 5.801, 11.791], [1.426, 1.411, 11.745], [1.399, 4.343, 11.687], [1.498, 7.262, 11.645], [4.23, 1.297, 11.88], [4.314, 4.3, 11.985], [4.38, 7.265, 11.678], [7.23, 1.455, 11.642], [7.318, 4.339, 11.666], [7.246, 7.224, 11.645], [11.442, 6.699, 14.239], [8.827, 5.851, 14.214], [6.224, 4.99, 14.254], [12.283, 4.087, 14.055], [10.563, 9.266, 14.358], [7.962, 8.461, 14.179], [5.373, 7.537, 14.264], [9.708, 3.189, 14.272], [7.142, 11.098, 14.201], [13.259, 10.186, 13.991], [13.172, 5.81, 16.25], [10.604, 4.946, 16.218], [7.972, 4.105, 16.266], [5.35, 3.211, 16.199], [12.343, 8.45, 16.264], [9.688, 7.537, 16.276], [7.095, 6.712, 16.261], [11.492, 11.058, 16.216], [8.831, 10.162, 16.277], [6.223, 9.342, 16.216], [11.443, 6.696, 18.236], [8.838, 5.828, 18.236], [6.234, 4.96, 18.236], [12.311, 4.092, 18.236], [10.575, 9.301, 18.236], [7.97, 8.433, 18.236], [5.366, 7.564, 18.236], [9.707, 3.223, 18.236], [7.102, 11.037, 18.236], [13.179, 10.169, 18.236], [13.18, 5.828, 20.199], [10.575, 4.96, 20.199], [7.97, 4.092, 20.199], [5.366, 3.223, 20.199], [12.311, 8.433, 20.199], [9.707, 7.564, 20.199], [7.102, 6.696, 20.199], [11.443, 11.037, 20.199], [8.838, 10.169, 20.199], [6.234, 9.301, 20.199]]}, "notes_on_the_results": {"warnings": ["The ceramic's top, from which the height is taken, is at its highest V, and 0.43 Å above the bare face's. Of the atoms in its outer 1 Å, 8 of 9 V have risen by 0.12 to 0.71 Å, 1 of 9 N has risen by 0.16 Å and 7 of 9 N have sunk by 0.11 to 0.21 Å. The rest have kept their heights within 0.1 Å."]}, "run_times": ["search of a film's placings with PET-MAD (112 atoms): 91 s on 16 vCPUs (AMD EPYC).", "r²SCAN+rVV10 relaxation of a slab, 6 runs (40 to 112 atoms): 53 to 996 s each on 16 vCPUs (AMD EPYC, Intel Xeon)."]}